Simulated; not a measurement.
{"formula": "La4Au2O", "space_group": "Cmce", "property": "plasma frequency and Fermi velocity", "method": {"name": "r²SCAN", "program": "The DFT code and BoltzTraP2 26.3.1", "known_error": "In our tests on 28 metals, its plasma frequencies missed the measured ones by 13% in the median and were mostly too high, most of all in the magnets Fe and FeSn, at 1.7 and 2.6 times the measured."}, "notes": ["BoltzTraP2 interpolated the bands from 1687 irreducible k-points. The sums over the Fermi surface are at 300 K, without spin–orbit coupling. The plasma frequency is Drude's, unscreened. All electrons are taken to have one mean free path λ, which isn't calculated. Correlations that make electrons heavier are left out."], "values": {"plasma_frequency_eV": 2.34, "rms_fermi_velocity_1e5_m_per_s": 2.49, "resistivity_times_mean_free_path_1e-16_ohm_m2": 25.1, "lowest_plasma_frequency_eV": 1.42, "highest_plasma_frequency_eV": 2.84, "resistivity_times_mean_free_path_along_best_axis_1e-16_ohm_m2": 17.5, "resistivity_times_mean_free_path_along_worst_axis_1e-16_ohm_m2": 56.4}, "structure": {"cell": {"a": 7.085, "b": 15.109, "c": 7.124}, "sites": [["La", "8e", 0.25, 0.0167, 0.25], ["La", "8f", 0, 0.1824, 0.9504], ["Au", "8f", 0, 0.1268, 0.5236], ["O", "4a", 0, 0, 0]], "relaxed_in": "r²SCAN", "starting_structure": "a calculated one from the Alexandria database"}, "ground_state": {"method": "r²SCAN", "program": "dft", "energy_above_hull_meV_per_atom": 38, "magnetic_order": "none"}, "notes_on_the_results": {"notes": ["The plasma frequency is 2.84 eV along c, 2.50 along a and 1.42 along b, with a root mean square of 2.34. On their own k-mesh, these sums have 0.92 states per eV and atom at the Fermi level.", "The resistivity times λ is 17.5 × 10⁻¹⁶ Ω m² along c, 22.2 along a and 56.4 along b, with a harmonic mean of 25.1."]}, "run_times": {"this_property": ["r²SCAN single point with band energies, 10 runs (14 atoms, 144 k-points): from 21 s (bands at 42 k-points) to 82 s (bands at 843 k-points) on 16 vCPUs (AMD EPYC), summing to 7.7 min.", "BoltzTraP2, band interpolation and Boltzmann transport, 5 runs (14 atoms, 8 bands): from 3 s (42 irreducible k-points) to 15 s (1,687 irreducible k-points) on 4 vCPUs (AMD EPYC), summing to 31 s.", "Together these used 2.1 vCPU-hours."]}}